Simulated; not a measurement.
{"formula": "Zr3Ru2In", "space_group": "P4/mmm", "property": "Mössbauer parameters", "of": {"nucleus": "99Ru"}, "method": {"name": "r²SCAN", "program": "dft", "known_error": "In our tests its isomer shifts missed 11 measured ones by 0.06 mm/s on average, of a range of 1.9."}, "notes": ["The parameters are for atoms at rest. Velocities are for the γ ray of 89.4 keV. The coupling is eQVzz, for the excited level's tabulated quadrupole moment Q of +231 mb (Stone, IAEA, INDC(NDS)-0833, 2021).", "The isomer shift is against Ru metal, from the density at the nucleus by a straight line that is fitted to the measured shifts of 11 sites. Four of those are complex ions, which we calculated in salts of our own choice. We haven't compared this nucleus's calculated couplings with measured ones.", "Spin–orbit coupling is left out, which can move the gradients at and beside In. In our tests it moved some heavy elements' by next to nothing, and Bi's in Bi₂Se₃ by over half."], "values": {"sites": {"Ru": {"isomer_shift_mm_per_s": 0.02, "quadrupole_coupling_mm_per_s": 0.27, "Vzz_1e21_V_per_m2": 3.5, "asymmetry": 0, "Vzz_axis": "along c"}}}, "structure": {"cell": {"a": 3.218, "c": 11.005}, "sites": [["Zr", "1a", 0, 0, 0], ["Zr", "2g", 0, 0, 0.2993], ["Ru", "2h", 0.5, 0.5, 0.149], ["In", "1d", 0.5, 0.5, 0.5]], "relaxed_in": "r²SCAN", "starting_structure": "a calculated one from the Alexandria database"}, "ground_state": {"method": "r²SCAN", "program": "dft", "energy_above_hull_meV_per_atom": 56, "magnetic_order": "none"}, "notes_on_the_results": {"notes": ["By Löwdin's projections, Ru's d orbitals hold 7.40 electrons, and dxy + dx²−y² − (dxz + dyz)/2 − dz² is −0.05, with z along the axis of Vzz. These counts move charge from anions to cations, so they compare only between sites with like neighbours, and to about 0.03 electron. A positive imbalance makes Vzz more positive, but uneven p orbitals, which aren't counted, often outweigh it."]}, "run_times": {"this_property": ["r²SCAN single point with electric field gradients (6 atoms, 3,380 k-points): 8 s on 16 vCPUs (AMD EPYC).", "r²SCAN single point with electric field gradients (6 atoms, 1,568 k-points): 22 s on 4 vCPUs (Intel Xeon).", "r²SCAN single point (6 atoms, 726 k-points): 24 s on 4 vCPUs (Intel Xeon).", "Together these used 5.2 vCPU-minutes."]}}